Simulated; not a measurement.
{"formula": "NiPtCu2", "space_group": "C2/m", "property": "Bader charges", "method": {"name": "r²SCAN, with Bader's analysis of the density", "program": "our DFT code", "known_error": "In our tests on over 100 crystals, our DFT code's and VASP's mean charges of an element differed by 0.01 e in the median, and by about 0.3 e at most, in perchlorates, where our DFT code's match a calculation with all the electrons."}, "notes": ["A Bader charge is not an oxidation state: in a salt it's usually smaller, and in an alloy it also counts how the atoms share the space.", "Our own script averages the atoms' charges, and gives any maximum of the density on a bond between two like atoms of a non-metal or metalloid to those atoms.", "Electrons between the atoms, as in an electride, count as an atom's unless the density has a maximum there.", "The values leave out spin–orbit coupling."], "caution": "The crystal's structure or ground state is in some doubt; see the notes after the results.", "values": {"mean_charges_e": {"Ni": 0.16, "Pt": -0.57, "Cu": 0.2}, "mean_basin_volumes_Å3": {"Ni": 10.7, "Pt": 16.7, "Cu": 10.8}}, "structure": {"cell": {"a": 8.574, "b": 2.646, "c": 4.416, "beta": 101.49}, "sites": [["Ni", "2a", 0, 0, 0], ["Pt", "2d", 0, 0.5, 0.5], ["Cu", "4i", 0.2539, 0, 0.7611]], "relaxed_in": "r²SCAN", "starting_structure": "a calculated one from the Alexandria database"}, "ground_state": {"method": "r²SCAN", "program": "our DFT code", "energy_above_hull_meV_per_atom": 43, "magnetic_order": "antiferromagnetic", "kind_of_order_is_decided_in_this_method": false}, "notes_on_the_results": {"notes": ["The remaining notes are on the crystal's structure and ground state.", "The magnetic order is undecided, since the lowest states are too close to rank with confidence. Only some starts reach its moments, and DFT often gives such a metal moments that the real one lacks, so this one's may not be real."]}, "run_times": {"this_property": ["Our DFT code, r²SCAN single point with Bader charges (8 atoms, 2,250 k-points, spin-polarised): 2.8 min on 16 vCPUs (AMD EPYC)."]}}